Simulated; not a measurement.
{"material": "Fm-3m Au(100) on P4/mmm CoPt(001)", "family": "joints between two conductors", "design": {"substrate": "CoPt", "film": "Au", "fit": 1}, "method": "One abrupt interface between two stoichiometric slabs in vacuum, at 0 K, with the film strained to the substrate. Indices are on the axes of each space group's standard setting. Each crystal was relaxed beforehand in r²SCAN+rVV10 in VASP. The learned potential PET-MAD ranked its faces and endings, and with D3 chose the arrangement, and but for magnetic metals and some other magnets set the film's thinning and inner displacements and each slab's far face, which DFT holds as they are. r²SCAN+rVV10 in our DFT code (PAW, 480 eV, dipole correction) relaxed up to 6 Å on each side of the interface, and the same atoms of each slab alone, for up to three pairs of endings. The values are those of the pair with the highest work of separation less the cost of its two cuts, which is the potential's less what the bare slabs gain in DFT.", "check_against_measurements": {"summary": "The works were compared with published values for 30 pairs. The 6 pairs of solid elements, whose values rest on estimated surface energies, were 0.27 J/m² off (root mean square), but the 24 of a metal on a carbide, nitride or boride, mostly measured as liquid drops and then raised by 28% (the median by which the solid metals' calculated surface energies exceed their liquids' measured surface tensions), were 1.3 J/m² too high on average, and their differences hardly beat predicting none (1.15 against 1.26 J/m²). The work functions of 41 faces, nearly all of elements, were 0.31 eV off, and 0.11 eV too low on average. Works between other compounds, and the distance, are unchecked. About a fifth of the library was added after this comparison: most of its magnets, ordered alloys and semimetals, every crystal of over 24 atoms, and those with Pr, Nd or a noble gas.", "properties": {"work of separation": {"bar": "missed, with an error in a change of 1.18 J/m², against a bar of 0.45 and 1.44 for predicting no change", "least_change_taken_as_resolved": "1.45 J/m²"}, "contact potential": {"bar": "missed, with an error in a change of 0.41 eV, against a bar of 0.30 and 0.82 for predicting no change", "least_change_taken_as_resolved": "0.45 eV"}}}, "warnings": ["Nothing tests how far the two crystals would react in time, or whether this interface could be grown. Other faces, endings or oxygen contents can give very different values."], "substrate": {"formula": "CoPt", "space_group": "P4/mmm", "lattice_lengths_A": [2.672, 2.672, 3.711], "face": "(001)", "cells_in_the_ending": 1, "outer_planes_before_relaxing": "Co, Pt at 1.9 Å", "on_the_relaxed_bare_face": "each element's outermost atom lies at a depth of 0.0 Å for Co and 1.8 Å for Pt", "bare_work_function_eV": 4.49}, "film": {"formula": "Au", "space_group": "Fm-3m", "lattice_lengths_A": [4.112, 4.112, 4.112], "face": "(100)", "cells_in_the_ending": 1, "outer_planes_before_relaxing": "Au, Au at 2.1 Å", "note": "The lattice lengths are the unstrained crystal's, and the bare levels the strained film's.", "bare_work_function_eV": 5.09}, "fit": "4 cells of Au(100) on 5 of CoPt(001), with [01-1] along [120], in 35.7 Å² and 64 atoms; the film is strained by +2.8% and +2.8% in the plane and −5.2% along its normal", "values": {"work_of_separation_J_per_m2": 3.46, "shortest_distance_across_A": 2.56, "contact_potential_eV": 0.6}, "standard_errors": {}, "definitions": {"work_of_separation_J_per_m2": "The energy to part the interface into two relaxed slabs, with the film still strained.", "shortest_distance_across_A": "The shortest distance between an atom of the substrate and one of the film.", "contact_potential_eV": "The film's work function less the substrate's, on the bare faces that join."}, "search": ["the learned potential PET-MAD, with D3's dispersion, relaxed 32 placings of 2 pairs of endings, and has a work of separation of 3.88 J/m² for this one", "CoPt ends, before relaxing and in one cell of its face, in Co, Pt at 1.9 Å", "the potential has no spin, and was given Ni in place of Co", "in the search, ferromagnetic CoPt kept its bulk's structure throughout"], "other_endings": ["in the same DFT with CoPt ending in Pt, Co at 1.9 Å, which ranks 0.52 J/m² behind: contact potential −0.14 eV and work of separation 2.86 J/m², with a bare work function of 5.23 eV for CoPt and Au–Pt nearest across (its joined cell's furthest atom, of Au, moved 0.61 Å)"], "bonding": "shortest distance across 2.56 Å (Au–Co, the film's atom first); contacts within 1.17 times their covalent radii and 0.7 Å of both atoms' shortest: Au–Co 44.8 per nm² at 2.56–2.89 Å", "structure": {"cell_A": [[2.672, 5.344, 0.0], [-5.344, 2.672, 0.0], [0.0, 0.0, 38.4]], "symbols": "Pt Co Pt Co Pt Co Pt Co Pt Co Pt Co Pt Co Pt Co Pt Co Pt Co Pt Co Pt Co Pt Co Pt Co Pt Co Pt Co Pt Co Pt Co Pt Co Pt Co Au Au Au Au Au Au Au Au Au Au Au Au Au Au Au Au Au Au Au Au Au Au Au Au", "substrate_atoms": 40, "positions_from_the_learned_potential_A": [[-1.34, 4.01, 6.76], [-2.67, 2.67, 8.62], [-1.34, 4.01, 10.47], [-2.67, 2.67, 12.33], [-1.34, 4.01, 14.18], [-2.67, 2.67, 16.04], [-1.34, 4.01, 17.9], [-2.67, 2.67, 19.75], [-1.34, 6.68, 6.76], [-2.67, 5.34, 8.62], [-1.34, 6.68, 10.47], [-2.67, 5.34, 12.33], [-1.34, 6.68, 14.18], [-2.67, 5.34, 16.04], [-1.34, 6.68, 17.9], [-2.67, 5.34, 19.75], [-4.01, 4.01, 6.76], [0.0, 0.0, 8.62], [-4.01, 4.01, 10.47], [0.0, 0.0, 12.33], [-4.01, 4.01, 14.18], [0.0, 0.0, 16.04], [-4.01, 4.01, 17.9], [0.0, 0.0, 19.75], [1.34, 4.01, 6.76], [-0.0, 2.67, 8.62], [1.34, 4.01, 10.47], [-0.0, 2.67, 12.33], [1.34, 4.01, 14.18], [-0.0, 2.67, 16.04], [1.34, 4.01, 17.9], [-0.0, 2.67, 19.75], [-1.34, 1.34, 6.76], [-0.0, 5.34, 8.62], [-1.34, 1.34, 10.47], [-0.0, 5.34, 12.33], [-1.34, 1.34, 14.18], [-0.0, 5.34, 16.04], [-1.34, 1.34, 17.9], [-0.0, 5.34, 19.75], [-1.35, 1.35, 31.64], [-0.69, 6.03, 29.71], [-1.35, 1.36, 27.73], [-0.67, 6.05, 25.77], [-1.34, 1.35, 23.37], [-1.05, 6.59, 21.64], [-0.02, 4.02, 31.64], [-2.02, 3.36, 29.71], [-0.02, 4.03, 27.73], [-2.0, 3.34, 25.76], [-0.01, 4.03, 23.94], [-1.42, 3.73, 21.64], [-4.02, 2.69, 31.64], [1.99, 4.69, 29.71], [-4.02, 2.69, 27.73], [1.97, 4.71, 25.77], [-4.03, 2.68, 23.94], [1.43, 4.3, 21.64], [-2.69, 5.36, 31.64], [0.65, 2.02, 29.71], [-2.69, 5.36, 27.73], [0.64, 2.0, 25.76], [-2.68, 5.35, 23.73], [-4.28, 4.1, 21.64]], "relaxed_positions_A": [[-1.34, 4.01, 6.76], [-2.67, 2.67, 8.62], [-1.34, 4.01, 10.47], [-2.67, 2.67, 12.33], [-1.34, 4.01, 14.18], [-2.68, 2.67, 16.04], [-1.35, 4.0, 17.88], [-2.74, 2.66, 19.72], [-1.34, 6.68, 6.76], [-2.67, 5.34, 8.62], [-1.34, 6.68, 10.47], [-2.67, 5.34, 12.33], [-1.34, 6.68, 14.18], [-2.67, 5.34, 16.03], [-1.33, 6.67, 17.88], [-2.67, 5.35, 19.81], [-4.01, 4.01, 6.76], [0.0, 0.0, 8.62], [-4.01, 4.01, 10.47], [0.0, 0.0, 12.33], [-4.01, 4.01, 14.18], [0.0, 0.0, 16.04], [-4.02, 4.03, 17.88], [0.07, 0.01, 19.72], [1.34, 4.01, 6.76], [0.0, 2.67, 8.62], [1.34, 4.01, 10.47], [0.0, 2.67, 12.33], [1.34, 4.01, 14.18], [-0.0, 2.68, 16.04], [1.35, 4.02, 17.88], [-0.01, 2.74, 19.72], [-1.34, 1.34, 6.76], [0.0, 5.34, 8.62], [-1.34, 1.34, 10.47], [0.0, 5.34, 12.33], [-1.34, 1.34, 14.18], [-0.0, 5.34, 16.04], [-1.34, 1.34, 17.92], [0.01, 5.28, 19.72], [-1.35, 1.35, 31.64], [-0.68, 6.02, 29.71], [-1.35, 1.35, 27.74], [-0.66, 6.04, 25.79], [-1.34, 1.35, 23.43], [-1.03, 6.57, 21.67], [-0.01, 4.02, 31.64], [-2.02, 3.35, 29.71], [-0.01, 4.02, 27.74], [-2.0, 3.33, 25.78], [-0.01, 4.03, 23.96], [-1.45, 3.7, 21.66], [-4.02, 2.68, 31.64], [1.99, 4.69, 29.71], [-4.02, 2.69, 27.74], [1.98, 4.71, 25.79], [-4.02, 2.68, 23.96], [1.44, 4.32, 21.67], [-2.68, 5.35, 31.64], [0.66, 2.01, 29.71], [-2.68, 5.36, 27.74], [0.64, 2.01, 25.78], [-2.68, 5.35, 23.75], [-4.31, 4.12, 21.66]], "largest_force_eV_per_A": 0.066}, "run_times": ["structure search with the learned potential PET-MAD and D3 (64 atoms): 89 s on 16 vCPUs (AMD EPYC).", "r²SCAN+rVV10 relaxation of a slab in our DFT code, 5 runs (24 to 64 atoms): 28 to 1,125 s each on 16 vCPUs (AMD EPYC, Intel Xeon).", "r²SCAN+rVV10 single point of a slab in our DFT code, 5 runs (24 to 64 atoms): 37 to 672 s each on 16 vCPUs (AMD EPYC, Intel Xeon)."]}